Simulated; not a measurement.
{"formula": "Y2ZnTe", "space_group": "Cmcm", "property": "Bader charges", "method": {"name": "r²SCAN+rVV10, with Bader's analysis of the density", "program": "our DFT code", "known_error": "In our tests on over 100 crystals, our DFT code's and VASP's mean charges of an element differed by 0.01 e in the median, and by about 0.3 e at most, in perchlorates, where our DFT code's match a calculation with all the electrons."}, "notes": ["Sites are numbered by element in the order of the structure's list, and are given only where an element's atoms differ by 0.05 e or more.", "A Bader charge is not an oxidation state: in a salt it's usually smaller, and in an alloy it also counts how the atoms share the space.", "Our own script averages the atoms' charges, and gives any maximum of the density on a bond between two like atoms of a non-metal or metalloid to those atoms.", "Electrons between the atoms, as in an electride, count as an atom's unless the density has a maximum there.", "The values leave out spin–orbit coupling."], "caution": "The crystal's structure or ground state is in some doubt; see the notes after the results.", "structure": {"cell": {"a": 4.184, "b": 23.555, "c": 4.263}, "sites": [["Y", "4c", 0, 0.063, 0.25], ["Y", "4c", 0, 0.3337, 0.25], ["Zn", "4c", 0, 0.4626, 0.25], ["Te", "4c", 0, 0.1955, 0.25]], "relaxed_in": "r²SCAN+rVV10", "starting_structure": "a calculated one from the Alexandria database"}, "values": {"mean_charges_e": {"Y": 1.56, "Zn": -1.62, "Te": -1.5}, "charges_of_unlike_sites_e": {"Y1": 1.52, "Y2": 1.6}, "mean_basin_volumes_Å3": {"Y": 18.1, "Zn": 30.1, "Te": 38.7}}, "ground_state": {"method": "r²SCAN+rVV10", "program": "our DFT code", "energy_above_hull_meV_per_atom": 22, "magnetic_order": "ferromagnetic", "kind_of_order_is_decided_in_this_method": false}, "notes_on_the_results": {"notes": ["The remaining notes are on the crystal's structure and ground state.", "The magnetic order is undecided, since the lowest states are too close to rank with confidence. DFT often gives a metal weak moments that the real one lacks, so this one's may not be real."]}, "run_times": {"this_property": ["Our DFT code, r²SCAN+rVV10 single point with Bader charges (8 atoms, 480 k-points, spin-polarised): 39 s on 16 vCPUs (AMD EPYC)."]}}